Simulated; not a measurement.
{"formula": "FeV3O8", "space_group": "C2", "property": "refractive index and optical absorption", "method": {"name": "r²SCAN+U by independent particles, moved to HSE06's gap, without excitons, local fields, phonons or spin–orbit coupling", "program": "dft", "known_error": "We have no test on magnets, and in our tests on 54 other crystals with direct gaps over 1.2 eV, it missed the refractive index measured below the gap by 3% on average."}, "notes": ["HSE06 can hold up moments and open a false gap in a compound that is really a metal, as many with one d electron or a mixed valence are.", "The onsets share the error of HSE06's gap. In our tests on 44 magnetic insulators of 3d metals, HSE06 missed the measured gap, mostly an edge of absorption, by 0.7 eV on average, and was usually too wide.", "Coordinates of k are in the reciprocal axes of the conventional cell.", "The remaining notes are on the crystal's structure and ground state.", "In our tests on oxides, the gap in r²SCAN with a U missed measured ones by 0.5 eV on average, and was about as often too wide as too narrow.", "r²SCAN+U can choose the wrong magnetic order, or give one to a crystal that really has none."], "caution": "Some of these results are doubtful; see the notes after them.", "values": {"refractive_index_at_long_wavelengths": 2.14, "electronic_permittivity": 4.57, "refractive_index_at_589_nm": 1.81, "refractive_index_at_589_nm_by_polarisation": {"at 32° from c": 1.9, "along b": 1.66, "at 31° from a": 1.87}, "birefringence_at_long_wavelengths": 0.072, "birefringence_at_589_nm": 0.243, "abbe_number": null, "onset_of_direct_absorption_at_1_per_μm_eV": 1.45, "onset_above_band_gap_eV": 0.46, "onset_of_direct_absorption_at_10_per_μm_eV": 1.72, "direct_absorption_at_589_nm_per_μm": 23, "efficiency_of_an_ideal_solar_cell_0.5_μm_thick_by_direct_absorption_percent": 19.3}, "structure": {"cell": {"a": 8.136, "b": 8.177, "c": 8.127, "beta": 90.16}, "sites": [["Fe", "2a", 0, 0, 0], ["V", "2b", 0, 0.5248, 0.5], ["V", "4c", 0.2375, 0.2617, 0.7523], ["O", "4c", 0.1032, 0.131, 0.8444], ["O", "4c", 0.1274, 0.6525, 0.3668], ["O", "4c", 0.1306, 0.3957, 0.6292], ["O", "4c", 0.1563, 0.8681, 0.1021]], "relaxed_in": "r²SCAN+U (U = 2.5 eV on Fe and 1 eV on V)", "starting_structure": "a calculated one from the Alexandria database"}, "ground_state": {"method": "r²SCAN+U", "program": "dft", "energy_above_hull_meV_per_atom": 91, "magnetic_order": "ferrimagnetic"}, "notes_on_the_results": {"notes": ["Every transition is moved up by 0.81 eV, which makes the least direct gap 1.45 eV, as in HSE06. The band gap in HSE06 is 0.99 eV, and without phonons nothing is absorbed between the two.", "The transition across r²SCAN+U's least direct gap, at a point near k = (0, 0.79, 0.5), is weak: its Kane energy 2|p|²/m is 0.09 eV, as a mean over polarisations. No transition at that point up to 3.0 eV higher has a mean Kane energy of 1 eV.", "The polarisations' onsets lie close together: their spread, from where one reaches 1 per μm to where all do, is 0.01 eV.", "Up to 8 eV, the mean ε₂, smoothed by 0.1 eV, has peaks of 7.3 at 1.9 eV, 3.6 at 5.1 eV and 2.7 at 6.0 eV.", "Light of 589 nm lies above the direct gap, so the index there is the real part of a complex one, which we haven't tested and which can change fast with the wavelength. The mean index doesn't rise from 656 nm to 486, where it is 2.18 and 1.36, so it has no Abbe number.", "Sunlight (AM1.5G) offers 48.9 mA/cm² above the band gap of 0.99 eV, of which a film 500 nm thick on a mirror, with no reflection at its front, absorbs 30.6 by direct transitions. With only the radiative loss of a perfect absorber with that gap, a film's efficiency would be 19.3%. With so indirect a gap a real film also absorbs with a phonon's help, as silicon does, and could be far more efficient. That is as uncertain as the absorption near the edge.", "The shift exceeds the gap that it corrects, so the strength of the absorption near the edge is uncertain. Where that absorption is strong, the index is uncertain too, even at long wavelengths. In a magnet one shift for all transitions is crude, and those within an ion's own shell, which colour many such crystals, are missing.", "The remaining notes are on the crystal's structure and ground state.", "The crystal's relaxation began in space group P1 with 12 atoms in the primitive cell, and ended within 0.03 Å of the higher symmetry of space group C2.", "Another structure of this formula, one from Alexandria in space group P-1, lies 73 meV per atom below the crystal."]}, "run_times": {"this_property": ["HSE06 single point with band energies, 2 runs (12 atoms, 32 k-points, bands at 5 k-points, spin-polarised): 66 to 79 s each on 16 vCPUs (Intel Xeon).", "PBEsol+U single point, 2 runs (12 atoms, 8 k-points, spin-polarised): 8 to 10 s each on 4 vCPUs (Intel Xeon).", "PBEsol+U search for the lowest filling of the orbitals (12 atoms, 8 k-points, spin-polarised, light settings): 21 s on 4 vCPUs (Intel Xeon).", "r²SCAN+U single point with independent-particle optics (12 atoms, 150 k-points, 75-point k-mesh for the optics, 124 bands, k·p interpolation between the k-points, spin-polarised): 2.8 min on 16 vCPUs (Intel Xeon).", "r²SCAN+U single point with independent-particle optics (12 atoms, 150 k-points, 1 k-point for the optics, 38 empty bands, spin-polarised): 2.1 min on 16 vCPUs (Intel Xeon).", "Together these used 2.0 vCPU-hours."]}}